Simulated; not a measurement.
{"formula": "Hf3CoAl3Ge2", "space_group": "P-62m", "property": "relaxed structure and formation energy", "method": {"name": "r²SCAN", "program": "dft", "known_error": "On magnetic metals in our tests, it missed measured formation enthalpies by 0.08 eV per atom and volumes by 2% on average. Its competing phases and elements may have used any of our builds. Put on one zero, their energies agreed within 0.13 meV per atom in nine of ten, but about one magnetic run in fifty ended in another state."}, "notes": ["A learned potential took the relaxation's first steps, and DFT finished it. No distortion of lower symmetry was looked for, except any that an order of spins or orbitals brings, so the crystal may be unstable against one.", "The values with spin–orbit coupling rest on a further run, with no atom moved and the spins started along c. All the others leave it out.", "The hull is built from a list of measured and predicted phases of these elements, in the same method. Most of those were relaxed by a learned potential and then loosely by DFT, which in a few left the potential's cell as it was.", "In our tests the cohesive energies of 22 transition metals missed by 0.4 eV per atom on average, and a compound carries its elements' errors in proportion.", "The states at the Fermi level are averaged over about 0.1 eV.", "Our list of phases has no other structure of this formula, so none was compared.", "r²SCAN puts the magnetic metals Cr, Fe and Co too low in energy beside many of their compounds, so one that has been made can seem unstable, most of all where that element is among its competing phases. In our tests, the formation energies of CoSb, Co₂P, Zr₂Co, HfCo₂, FeGe, FeSi and Cr₃Si lay about 0.1 to 0.2 eV per atom above measured ones, but those of Pt's alloys with Cr or Fe (CrPt₃, FePt, FePt₃ and Fe₃Pt) lay about as far below.", "r²SCAN can give a metal moments that are too large, or that the real one lacks, and can choose the wrong order."], "values": {"formation_energy_eV_per_atom": -0.588, "energy_above_hull_meV_per_atom": 25, "cohesive_energy_eV_per_atom": 5.29, "band_gap_eV": 0.0, "states_at_fermi_level_per_eV_per_atom": 0.37, "unenhanced_sommerfeld_coefficient_mJ_per_K2_per_mol_of_atoms": 0.88, "density_g_per_cm3": 9.19, "volume_Å3_per_atom": 16.47, "magnetic_order": "ferromagnetic", "kind_of_order_is_decided_in_this_method": true, "net_moment_μB_per_formula_unit": 1.37, "formation_energy_with_spin_orbit_eV_per_atom": -0.59, "band_gap_with_spin_orbit_eV": 0.0, "states_at_fermi_level_with_spin_orbit_per_eV_per_atom": 0.38, "dimensions_of_bonding": 3, "is_polar": false, "nearest_neighbours_Å": {"Co–Al": 2.48, "Hf–Co": 2.6, "Al–Ge": 2.61}, "neighbours": {"Hf": "1 Co at 2.60 Å, 4 Ge at 2.82 Å, 6 Al (4 at 2.97 and 2 at 3.16 Å) and 4 Hf at 3.57 Å", "Co": "6 Al at 2.48 Å and 3 Hf at 2.60 Å", "Al": "2 Co at 2.48 Å, 2 Ge at 2.61 Å, 2 Al at 2.70 Å and 6 Hf (4 at 2.97 and 2 at 3.16 Å)", "Ge": "3 Al at 2.61 Å and 6 Hf at 2.82 Å"}, "shortest_distances_of_other_pairs_Å": {"Ge–Ge": 3.85, "Co–Co": 3.85}, "lowest_mixture_of_other_formulas": [{"formula": "Hf5Ge4", "space_group": "Pnma", "share_of_atoms": 0.5, "formation_energy_eV_per_atom": -0.763, "structure_is_from": "the Materials Project"}, {"formula": "Co2Al5", "space_group": "P6_3/mmc", "share_of_atoms": 0.259, "formation_energy_eV_per_atom": -0.408, "structure_is_from": "the Materials Project"}, {"formula": "HfAl2", "space_group": "P6_3/mmc", "share_of_atoms": 0.167, "formation_energy_eV_per_atom": -0.512, "structure_is_from": "the Materials Project"}, {"formula": "CoAl", "space_group": "Pm-3m", "share_of_atoms": 0.074, "formation_energy_eV_per_atom": -0.537, "structure_is_from": "the Materials Project"}], "energy_above_that_mixture_meV_per_atom": 25}, "structure": {"cell": {"a": 6.664, "c": 3.853}, "sites": [["Hf", "3f", 0.39, 0, 0], ["Co", "1a", 0, 0, 0], ["Al", "3g", 0.7658, 0, 0.5], ["Ge", "2d", "1/3", "2/3", 0.5]], "relaxed_in": "r²SCAN", "before_relaxation": {"source": "a calculated one from the Alexandria database", "space_group": "P-62m", "cell": {"a": 6.685, "c": 3.88}, "sites": [["Hf", "3f", 0.3927, 0, 0], ["Co", "1a", 0, 0, 0], ["Al", "3g", 0.7667, 0, 0.5], ["Ge", "2d", "1/3", "2/3", 0.5]]}}, "notes_on_the_results": {"notes": ["The formation energy is relative to hcp Hf, ferromagnetic fcc Co (lower in r²SCAN than its usual form), fcc Al and diamond Ge."]}, "run_times": {"relaxation_and_ground_state": ["The learned potential PET-OMat, first guess at the structure, which DFT may not use (9 atoms): 9 s on 4 vCPUs (AMD EPYC).", "r²SCAN single point, 8 runs (9 atoms): from 12 s (243 k-points, light settings) to 50 s (832 k-points, spin-polarised) on 4 vCPUs, summing to 3.0 min.", "r²SCAN single point, 3 runs (spin-polarised): from 38 s (18 atoms, 416 k-points) to 42 s (36 atoms, 81 k-points, light settings) on 16 vCPUs (AMD EPYC), summing to 2.0 min.", "r²SCAN relaxation (9 atoms, 360 k-points, spin-polarised, 5 steps): 19 s on 16 vCPUs (AMD EPYC).", "r²SCAN single point (18 atoms, 180 k-points, spin-polarised, light settings): 61 s on 16 vCPUs (AMD EPYC).", "r²SCAN single point (18 atoms, 135 k-points, spin-polarised, light settings): 88 s on 4 vCPUs (AMD EPYC).", "r²SCAN single point with band energies (9 atoms, 832 k-points, bands at 144 k-points, spin-polarised): 28 s on 16 vCPUs (AMD EPYC).", "r²SCAN single point with density of states (9 atoms, 200 k-points, 1,600-point k-mesh for the density of states, spin-polarised): 17 s on 16 vCPUs (AMD EPYC).", "r²SCAN+SOC single point with density of states (9 atoms, 200 k-points, 1,600-point k-mesh for the density of states): 38 s on 16 vCPUs (AMD EPYC).", "Together these used 94 vCPU-minutes."]}}